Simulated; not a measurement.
{"formula": "C8H20Br4N2Pb", "space_group": "P2_1/c", "property": "Bader charges", "method": {"name": "r²SCAN+rVV10, with Bader's analysis of the density", "program": "our DFT code", "known_error": "In our tests on over 100 crystals, our DFT code's and VASP's mean charges of an element differed by 0.01 e in the median, and by about 0.3 e at most, in perchlorates, where our DFT code's match a calculation with all the electrons."}, "notes": ["Sites are numbered by element in the order of the structure's list, and are given only where an element's atoms differ by 0.05 e or more.", "A Bader charge is not an oxidation state: in a salt it's usually smaller, and in an alloy it also counts how the atoms share the space.", "Our own script averages the atoms' charges, and gives any maximum of the density on a bond between two like atoms of a non-metal or metalloid to those atoms.", "The values leave out spin–orbit coupling.", "The remaining notes are on the crystal's structure and ground state.", "Without spin–orbit coupling, the gap in r²SCAN+rVV10 of a halide of Tl or Pb is typically about 10% too narrow.", "With spin–orbit coupling a gap in r²SCAN+rVV10 is usually too narrow, so it needn't be nearer the real one than the gap without."], "values": {"mean_charges_e": {"N": -1.13, "H": 0.15, "Pb": 1.18, "C": 0.09, "Br": -0.68}, "charges_of_unlike_sites_e": {"H1": 0.46, "H2": 0.47, "H3": 0.06, "H4": 0.47, "H5": 0.06, "H6": 0.0, "H7": 0.01, "H8": -0.01, "H9": 0.0, "H10": 0.01, "C1": 0.28, "C2": 0.05, "C3": 0.02, "C4": 0.01}, "mean_basin_volumes_Å3": {"N": 12.2, "H": 6.0, "Pb": 24.7, "C": 7.8, "Br": 40.5}}, "structure": {"cell": {"a": 11.909, "b": 8.15, "c": 8.235, "beta": 96.5}, "sites": [["N", "4e", 0.2035, 0.0803, 0.6221], ["H", "4e", 0.1184, 0.0579, 0.6119], ["H", "4e", 0.2158, 0.1973, 0.5783], ["H", "4e", 0.206, 0.5749, 0.9196], ["H", "4e", 0.2315, 0.0781, 0.7459], ["H", "4e", 0.2678, 0.6576, 0.1072], ["H", "4e", 0.3617, 0.1141, 0.4052], ["H", "4e", 0.3788, 0.6666, 0.7982], ["H", "4e", 0.4131, 0.1747, 0.6997], ["H", "4e", 0.4455, 0.7328, 0.9889], ["H", "4e", 0.4645, 0.5267, 0.2328], ["Pb", "2a", 0, 0, 0], ["C", "4e", 0.2613, 0.5475, 0.0313], ["C", "4e", 0.3759, 0.0112, 0.4917], ["C", "4e", 0.4336, 0.6267, 0.9065], ["C", "4e", 0.4523, 0.0719, 0.6415], ["Br", "4e", -0.0028, 0.685, 0.1864], ["Br", "4e", 0.2549, 0.0272, 0.0252]], "relaxed_in": "r²SCAN+rVV10", "starting_structure": "a measured one from the Crystallography Open Database"}, "ground_state": {"method": "r²SCAN+rVV10", "program": "our DFT code", "energy_above_hull_meV_per_atom": 46, "magnetic_order": "none"}, "run_times": {"this_property": ["Our DFT code, r²SCAN+rVV10 single point with Bader charges (70 atoms, 60 k-points): 34 s on 16 vCPUs (AMD EPYC)."]}}